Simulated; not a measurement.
{"formula": "CuPtSe4", "space_group": "C2/m", "property": "orbital make-up of the electronic states", "method": {"name": "r²SCAN+rVV10, with Löwdin's projections of the states", "program": "our DFT code", "known_error": "In our tests on 61 crystals, our DFT code and VASP agreed within 0.05 eV on a centre and 1 point on a share nine times in ten, but another choice of orbitals often changes a share by 10 to 60% of itself, and typically moves a centre by 0.1 eV, or by 0.3 for an early metal's d and 0.7 for a metal's p."}, "notes": ["Our DFT code projects the states on free atoms' orbitals, made orthogonal by Löwdin's method, and our own script averages over energy, so counts and shares are approximate.", "A shell's centre is the mean energy of the middle 80% of its filled states, over all its element's atoms, and its marks are the means around their 10% and 90% points. Its count includes its share of the bonds, so a formally empty shell has one too.", "Energies are from the Fermi level, and states are counted down to −12 eV, or −17 for Se 4p. A shell may have gaps between its marks, so its centre is a mean and needn't be a level. Weight in a distant band can pull a mark far out, and the centre too.", "Densities of states are of both spins, and are converged to about 5%, except beside narrow peaks and in dips. Those at the Fermi level are averaged over about 0.1 eV, so beside a steep edge they take in its tail.", "The rest of the states lies in shells that aren't named, such as most elements' outer s, or in no orbital, as between the atoms. Most metals' empty p shells aren't projected on, so their neighbours' counts and shares take in part of that weight.", "These states are calculated without spin–orbit coupling, which would split Pt 5d and Se 4p."], "values": {"filled_shells": {"Cu 3d": {"electrons_per_atom": 9.5, "centre_eV": -3.29, "lower_mark_eV": -4.5, "upper_mark_eV": -2.1}, "Pt 5d": {"electrons_per_atom": 8.4, "centre_eV": -4.22, "lower_mark_eV": -6.2, "upper_mark_eV": -2.0}, "Se 4p": {"electrons_per_atom": 4.3, "centre_eV": -3.69, "lower_mark_eV": -6.4, "upper_mark_eV": -0.9}}, "states_at_the_fermi_level_per_eV_per_atom": 0.42, "mean_states_per_eV_per_atom_in_ranges_from_the_fermi_level": {"−1.5 to 0 eV": 0.48, "−0.3 to 0 eV": 0.39, "0 to 0.3 eV": 0.44, "0 to 1.5 eV": 0.44}, "shares_at_the_fermi_level_percent": {"Se 4p": 74, "Cu 3d": 12, "Pt 5d": 8, "the rest": 7}, "states_at_the_fermi_level_per_eV_per_atom_of_its_element": {"Cu 3d": 0.3, "Pt 5d": 0.19, "Se 4p": 0.47}}, "structure": {"cell": {"a": 11.497, "b": 3.726, "c": 6.422, "beta": 122.63}, "sites": [["Cu", "2a", 0, 0, 0], ["Pt", "2d", 0, 0.5, 0.5], ["Se", "4i", 0.1259, 0, 0.444], ["Se", "4i", 0.357, 0, 0.0371]], "relaxed_in": "r²SCAN+rVV10", "starting_structure": "a calculated one from the Alexandria database"}, "ground_state": {"method": "r²SCAN+rVV10", "program": "our DFT code", "energy_above_hull_meV_per_atom": 63, "magnetic_order": "none"}, "notes_on_the_results": {"notes": ["Within 1.5 eV of the Fermi level the density of states, per eV and atom and averaged over about 0.1 eV, is highest (0.64) at −1.30 eV. Within 1.5 eV of the Fermi level it is lowest (0.38) at −0.75 eV."]}, "run_times": {"this_property": ["Our DFT code, r²SCAN+rVV10 single point with density of states (6 atoms, 11×11×11 k-mesh, 20×20×20 k-mesh for the density of states): 62 s on 16 vCPUs (Intel Xeon)."]}}